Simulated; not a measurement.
{"formula": "Ti6BAs2", "space_group": "P-62m", "property": "optical response and colour of a metal", "method": {"name": "r²SCAN", "program": "dft", "known_error": "In our tests on 21 metals, its reflectance near 633 nm missed the measured one by 4 percentage points in the median, but by 19 to 28 in copper, TiN and AuAl₂, and in an earlier test by 38 in VN."}, "notes": ["The spectrum is that of independent particles, without local fields or spin–orbit coupling. The free electrons' damping isn't calculated, but taken as 0.1 eV. The transitions between bands are smeared by 0.1 eV, and their lifetimes, which would smooth peaks and dips, are left out.", "A reflectance is a flat surface's at normal incidence, and the colour is that of its mirror reflection in daylight. They and ε are means over polarisations. The film is free-standing and has that mean ε, and the sunlight is AM1.5G. The sphere is far smaller than the wavelength, and a value for a range is a mean over photon energy. The dip is the lowest clear local minimum from 390 to 750 nm, and its place is only rough.", "The lowest plasmon is taken as the first energy at which ε₁ rises through zero with an ε₂ under 2, or under 5 if that zero is sharp. The strongest peak of energy loss can lie far higher. Over 8 eV ε₁ often grazes zero, so the plasmon can be many eV wide, and another zero could have counted. Its energy hasn't been tested against measurement."], "values": {"unscreened_plasma_energy_of_free_electrons_eV": 2.0, "least_unscreened_plasma_energy_over_polarisations_eV": 1.25, "polarisation_of_plasmon_and_onset": "along c", "lowest_plasmon_eV": 19.48, "interband_onset_eV": null, "reflectance_percent": {"450 nm": 42, "550 nm": 50, "633 nm": 59, "650 nm": 59}, "permittivity_at_633_nm": {"ε1": -3.0, "ε2": 24}, "dip_in_reflectance": {"wavelength_nm": 460, "reflectance_percent": 41}, "interband_ε2": {"0.5 eV": 42, "0.75 eV": 43, "1 eV": 43, "1.25 eV": 36, "1.5 eV": 30, "2 eV": 23, "3 eV": 16, "5 eV": 10}, "plasmonic_quality_−ε1/ε2_at_633_nm": 0.12, "colour_CIELAB": {"L*": 77, "a*": 5, "b*": 10, "C*": 11}, "sunlight_absorbed_by_an_opaque_piece_percent": 45, "daylight_through_a_10_nm_film_percent": 28, "width_of_hyperbolic_range_eV": 0.0, "absorption_of_a_small_sphere_in_water_um2_per_um3": {"400 to 700 nm": 14, "700 to 1350 nm": 4.0}, "mean_interband_ε2_from_800_to_2500_nm": 39}, "structure": {"cell": {"a": 6.692, "c": 3.43}, "sites": [["Ti", "3f", 0.397, 0, 0], ["Ti", "3g", 0.7653, 0, 0.5], ["B", "1a", 0, 0, 0], ["As", "2d", "1/3", "2/3", 0.5]], "relaxed_in": "r²SCAN", "starting_structure": "a calculated one from the Open Quantum Materials Database"}, "ground_state": {"method": "r²SCAN", "program": "dft", "energy_above_hull_meV_per_atom": 0, "magnetic_order": "none"}, "notes_on_the_results": {"notes": ["The free electrons' plasma energy is 2.00 eV (1.2 across c and 3.0 along c). The plasmon is given for light polarised along c, where the crystal conducts best. That polarisation's ε₁ first rises through zero at 0.47 eV, but with an ε₂ of 38 that is too damped to count as a plasmon. The lowest zero that is sharp, or has little loss, is the plasmon at 19.48 eV.", "Up to 8 eV, the mean ε₂ of the transitions between bands has local peaks of 17 at 3.2 eV and 8.5 at 7.5 eV. For light polarised along c, the ε₂ of the transitions between bands is already over 1 at 0.3 eV, the lowest energy that is looked at, so no onset is given. A clear window, in which it stays under 1 just above the plasmon, is looked for only where the plasmon lies under 5 eV.", "Between 0.5 and 5 eV, a small sphere of it in water absorbs with its most prominent peak at 4.40 eV, where its cross-section for each volume is 47 μm² per μm³ and ε is −0.86 + 9.1i for the polarisation that absorbs most. The sphere's plasmon needs ε₁ near −3.5 and a small ε₂.", "From 5.70 eV to 6.15 eV, ε₁ is negative for one polarisation and positive for another, and that is the widest of several such stretches. But to count as hyperbolic it has to be larger in size than ε₂ in both, and no such range is 0.05 eV wide. Within that stretch it comes nearest at 5.91 eV, where ε is −0.70 + 8.8i across c and 0.74 + 9.0i along c."]}, "run_times": {"this_property": ["r²SCAN single point with independent-particle optics (9 atoms, 637 k-points, 72 empty bands): 27 min on 4 vCPUs (AMD EPYC)."]}}